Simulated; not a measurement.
{"formula": "CrSiF6", "space_group": "P-1", "property": "magnetocrystalline anisotropy and orbital moments", "method": {"name": "r²SCAN with spin–orbit coupling, in the projected form, by second variation", "program": "dft", "known_error": "Our tests hardly cover such a crystal, and so don't give its error. r²SCAN has no unique form for spins that can tilt. On 60 random magnets with small cells, in the DFT code but with older PAW data and coarser k-meshes, the spin–orbit part in its multicollinear form, which we trust less, differed from the projected form's by a median of 21%, and had the other sign for 6. In the projected form, second variation came within 10% of self-consistent runs for 56 of the 58 of those that had both."}, "notes": ["These values belong to the calculated collinear order, which may well not be the real one, and another order would have others.", "The anisotropy field is 2K/M, the magnetic hardness is √(K/μ₀M²), and the bound on the energy product is for a coercivity as large as that field.", "None of the insulators with first-row d³ or high-spin d⁵ ions that we set against measurement had a measured anisotropy over 0.3 meV per magnetic atom. Where the calculated one was larger, PBE and r²SCAN have differed by as much as a factor of two or three.", "The anisotropy is for 0 K, and includes the dipolar energy. We haven't tested the orbital moments against measurements.", "The remaining notes are on the crystal's structure and ground state.", "In our tests on five chlorides and bromides, the gap in r²SCAN with a U was up to 1.5 eV too narrow. We have tested no fluoride, whose gap may be several eV too narrow.", "r²SCAN+U can choose the wrong magnetic order, or give one to a crystal that really has none."], "caution": "Some of these results are doubtful; see the notes after them.", "structure": {"cell": {"a": 4.834, "b": 5.013, "c": 5.143, "alpha": 63.45, "beta": 89.63, "gamma": 61.05}, "sites": [["Cr", "1a", 0, 0, 0], ["Si", "1f", 0.5, 0, 0.5], ["F", "2i", 0.1585, 0.1215, 0.2668], ["F", "2i", 0.2664, 0.1283, 0.7222], ["F", "2i", 0.4265, 0.4043, 0.2934]], "relaxed_in": "r²SCAN+U (U = 1 eV on Cr)", "starting_structure": "a calculated one from the Alexandria database"}, "values": {"anisotropy_constant_MJ_per_m3": 0.79, "anisotropy_energy_meV_per_magnetic_atom": 0.47, "easy_axis": "[−0.74 1 −0.46]", "direction_is_clear_of_the_known_error": null, "anisotropy_field_T": 4.0, "magnetic_hardness_parameter": 2.01, "bound_on_the_energy_product_kJ_per_m3": 49, "spin_magnetisation_T": 0.5, "orbital_moments_μB": {"spins along [−0.74 1 −0.46]": {"Cr": -0.037}, "spins along [1 0.46 −0.55]": {"Cr": -0.012}}}, "ground_state": {"method": "r²SCAN+U", "program": "dft", "energy_above_hull_meV_per_atom": 0, "magnetic_order": "ferromagnetic", "kind_of_order_is_decided_in_this_method": false}, "notes_on_the_results": {"notes": ["These values may be far off, even in sign, since it is an insulator whose Cr has 4 of one spin's d orbitals, and none of the other's, over 80% full.", "Spin–orbit coupling is added to the collinear state by second variation. In r²SCAN the spin moments within atomic spheres are Cr 3.18 μB. This calculation leaves out the U, so its moments and gap differ from the ground state's. Without spin–orbit coupling, and on a rough k-mesh, the gap is about 1.5 eV.", "The easiest direction comes out as [−0.74 1 −0.46]. Spins along [1 0.46 −0.55] cost 0.47 meV per magnetic atom more, and along [0.22 0.17 1], the hardest, 0.47. The barrier between the first two is K = 0.79 MJ/m³.", "In meV per magnetic atom, the energy along [1 0.46 −0.55] less that along [−0.74 1 −0.46] is made of +0.47 from spin–orbit coupling in second variation and +0.00 from the dipolar fields between the atoms (without a sample's shape). Half the change in each element's spin–orbit energy is Cr +0.48, Si +0.00, F −0.01. That splits what two elements cause together equally between them, and would add up to the first part if second order were exact.", "Orbital moments are means over a site's atoms, projected on orthogonalised (Löwdin) atomic orbitals, in second variation, and positive where parallel to the atom's spin.", "The dipolar part is summed over the spin density of the run without spin–orbit coupling. It leaves out each atom's field on itself, taking an atom to be all the points that lie nearest to it. With touching spheres as the atoms, it would be +0.02 meV per magnetic atom, in place of +0.00.", "In its projected form, r²SCAN sees the spin density only along the direction that is being tested, so a tilt of the spins away from that direction has no exchange field.", "The finest k-mesh has 1,000 points, with a smearing of 0.05 eV. The directions are compared by their free energies at that smearing. The PAW data and the cutoff, of 627 eV, are the defaults of the DFT code.", "The remaining notes are on the crystal's structure and ground state.", "The lowest calculated mixture of competing phases rests on the fitted energy of Cr, with which that metal's compounds are usually off by 0.1 eV for each of its atoms, and seldom by over 0.3. Alloys and other metal-rich compounds of Cr are left out in r²SCAN+U, and one of them might lower the mixture.", "The magnetic order is undecided, since the lowest states are too close to rank with confidence.", "The gap depends on the order: in r²SCAN+U and on the same k-points, another state, with opposed spins and no net moment, has a gap that is 0.07 eV wider."]}, "run_times": {"this_property": ["r²SCAN single point (8 atoms, 5×5×5 k-mesh, spin-polarised): 22 s on 4 vCPUs (Intel Xeon).", "NumPy and SciPy, dipolar sum over the spin density: 5 s on 4 vCPUs (Intel Xeon).", "r²SCAN single point with force-theorem magnetic anisotropy, continued from the converged state (8 atoms, 5×5×5 k-mesh, 10×10×10 k-mesh for the non-self-consistent bands, spin-polarised): 2.5 min on 4 vCPUs (Intel Xeon).", "Together these used 12 vCPU-minutes."]}}